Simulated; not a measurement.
{"formula": "TaVO4", "space_group": "P2/c", "property": "dielectric response", "method": {"name": "r²SCAN+U (U = 1 eV on V) finite displacements for the vibrations and the Born charges, by forces and Berry phases, and HSE06 perturbation theory for the electronic permittivity, at 0 K, in its magnetic order", "program": "dft", "known_error": "In our tests of this method on magnetic insulators in which HSE06 gave a value, most of them with a U, the electronic permittivity was typically 5% from the measured one (12 crystals, whose mean errors reached 10%), and the static one typically 7% (15, many measured at room temperature, whose mean errors reached 21%)."}, "notes": ["Perturbation theory here doesn't take r²SCAN with spin, so the electronic permittivity is HSE06's, on the same structure.", "The indices and the reflectance, at normal incidence, hold well below the gap and above the vibrations, and the polarisability is by Clausius and Mossotti's relation. A single permittivity is a mean over directions, and the single index and the reflectance follow from the mean electronic permittivity. The principal indices are listed lowest first, and the birefringence is their spread.", "Tensors have x along a and y in the plane of a and b, and a Born tensor is that of the atom at its site's listed position, with a row for each direction of the field. An element's sites are numbered in the structure's order.", "The listed frequencies are harmonic, at Γ and transverse, with each degenerate set given once. Stability away from Γ wasn't calculated.", "The values leave out spin–orbit coupling.", "The remaining notes are on the crystal's structure and ground state.", "In our tests on oxides, the gap in r²SCAN with a U missed measured ones by 0.5 eV on average, and was about as often too wide as too narrow.", "r²SCAN+U can choose the wrong magnetic order, or give one to a crystal that really has none."], "structure": {"cell": {"a": 4.642, "b": 5.591, "c": 5.062, "beta": 91.29}, "sites": [["Ta", "2e", 0, 0.1758, 0.25], ["V", "2f", 0.5, 0.6532, 0.25], ["O", "4g", 0.224, 0.1158, 0.5813], ["O", "4g", 0.2688, 0.3832, 0.091]], "relaxed_in": "r²SCAN+U (U = 1 eV on V)", "starting_structure": "a calculated one from the Alexandria database"}, "values": {"static_permittivity": 21.8, "electronic_permittivity": 4.98, "ionic_permittivity": 16.9, "refractive_index": 2.23, "principal_refractive_indices": [2.202, 2.231, 2.264], "birefringence": 0.062, "reflectance_below_the_gap": 0.145, "electronic_polarisability_Å3_per_formula_unit": 8.94, "static_permittivity_tensor": [[21.4, 0, 0.5], [0, 20.6, 0], [0.5, 0, 23.4]], "electronic_permittivity_tensor": [[5.02, 0, 0.07], [0, 4.85, 0], [0.07, 0, 5.08]], "born_charges_e": [{"site": "Ta", "mean": 6.69, "tensor": [[6.31, 0, -0.5], [0, 6.48, 0], [-0.1, 0, 7.28]]}, {"site": "V", "mean": 4.08, "tensor": [[4.5, 0, 0.81], [0, 4.13, 0], [0.45, 0, 3.59]]}, {"site": "O1", "mean": -2.8, "tensor": [[-2.5, -0.93, -0.99], [-0.88, -2.66, 0.33], [-0.97, 0.39, -3.24]]}, {"site": "O2", "mean": -2.58, "tensor": [[-2.91, -1.58, 0.84], [-1.46, -2.65, 0.37], [0.8, 0.24, -2.19]]}], "infrared_active_frequencies_cm-1": [198, 224, 250, 254, 314, 327, 363, 375, 436, 443, 489, 527, 595, 630, 777], "permittivity_that_each_adds": [2.44, 0.39, 1.22, 1.32, 2.64, 3.4, 0.05, 1.36, 1.7, 0.73, 0.07, 0.34, 1.02, 0.09, 0.09], "other_optical_frequencies_cm-1": [116, 140, 160, 223, 253, 296, 308, 316, 358, 395, 414, 435, 479, 508, 602, 616, 648, 828], "highest_polar_longitudinal_frequency_cm-1": 851}, "ground_state": {"method": "r²SCAN+U", "program": "dft", "energy_above_hull_meV_per_atom": 0, "magnetic_order": "antiferromagnetic"}, "notes_on_the_results": {"notes": ["Of the 16.9 that the ions add to the mean permittivity, 3.40 comes from the vibration at 327 cm⁻¹ (kinetic energy 59% V and 36% O), 2.64 from that at 314 cm⁻¹ (55% V and 45% O) and 2.44 from that at 198 cm⁻¹ (42% O, 31% Ta and 27% V). The polar vibrations' mean frequency, weighted by what each adds and taken over inverse squares, is 293 cm⁻¹.", "The lowest optical vibration's kinetic energy is 93% Ta, and the highest one's 99% O.", "The structure's symmetry forbids piezoelectricity.", "For comparison, the crystal was relaxed again and calculated wholly in PBEsol, with a U of 2.4 eV on V. Its volume there is 0.6% smaller. Its gap on the k-mesh is then 1.50 eV. That gives a mean electronic permittivity of 6.18 and a static one of 23.1, with the lowest vibration at 112 cm⁻¹. That relaxation, and any run in PBEsol with phonons or Berry phases, count in this record's times, but not in its values."]}, "run_times": {"this_property": ["r²SCAN+U finite-difference Γ-point phonons with their ground state (24 atoms, 75 k-points, spin-polarised): 19 min on 16 vCPUs (Intel Xeon).", "r²SCAN+U single point with Berry-phase polarisation, 19 runs (24 atoms, 144 k-points, spin-polarised): 21 s to 4.4 min each on 16 vCPUs, summing to 31 min.", "HSE06 single point (24 atoms, 18 k-points, spin-polarised): 3.0 min on 16 vCPUs (Intel Xeon).", "HSE06 DFPT permittivity and Born charges with their ground state (24 atoms, 18 k-points, further k-points of its own for the field's response, spin-polarised): 9.7 min on 32 vCPUs (Intel Xeon).", "PBEsol+U single point, 4 runs (24 atoms, spin-polarised): from 12 s (24 k-points, light settings) to 28 s (36 k-points) on 4 vCPUs (AMD EPYC), summing to 80 s.", "PBEsol+U single point (24 atoms, 150 k-points, spin-polarised): 20 s on 16 vCPUs (AMD EPYC).", "PBEsol+U search for the lowest filling of the orbitals, 2 runs (24 atoms, 12 k-points, spin-polarised, light settings): 10 to 83 s each on 4 vCPUs (AMD EPYC).", "PBEsol+U relaxation (24 atoms, 36 k-points, spin-polarised, 7 steps): 20 s on 16 vCPUs (AMD EPYC).", "PBEsol+U single point with band energies, 2 runs (24 atoms, 150 k-points, spin-polarised): 20 s (bands at 30 k-points) and 28 s (bands at 90 k-points) on 16 vCPUs (AMD EPYC).", "PBEsol+U DFPT Γ-point phonons, permittivity and Born charges with their ground state (24 atoms, 75 k-points, further k-points of its own for the field's response, spin-polarised): 7.3 min on 16 vCPUs (Intel Xeon).", "Together these used 22 vCPU-hours."]}}